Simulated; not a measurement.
{"reaction": "SiMe(OMe)3 + H2O → Si(OH)(OMe)3 + CH4", "what": "Exchange of Me in trimethoxy(methyl)silane with H2O, in the gas", "ligands": {"Me": "methyl", "OMe": "methoxo", "OH": "hydroxo"}, "about": "Each species is calculated as one uncharged molecule in vacuum, in its lowest form found, whatever its form in a real solid, liquid or vapour. Molecules are chosen to fill series, and some have never been made.", "series": ["Exchange of X in Si(OMe)3X with H2O, in the gas", "Exchange of Me in SiMeZ3 with H2O, in the gas", "Exchange of Me in SiMe(OMe)3 with a co-reactant, in the gas"], "method": {"program": "The DFT code, in Gaussian basis sets, with all electrons and scalar relativity (X2C).", "structures": "Shapes, conformers and spins were searched with the learned potential OrbMol-v2. The lowest few of each spin were then relaxed in PBE0-D3(BJ), which also gave the harmonic vibrations. That used x2c-TZVPPall on C and H, and the energies' basis on other atoms.", "energies": "Single points on those structures, each with a search for lower electronic states, in x2c-TZVPPall (quadruple zeta from K on) with added diffuse functions, and with no counterpoise correction. Open shells are unrestricted, and so is a singlet where that lowers it. Each species has the spin that is lowest in ωB97M-V, which is the main method. ωB97M(2) is a double hybrid.", "CCSD(T)": "On restricted Hartree–Fock orbitals, in x2c-TZVPPall, plus MP2's change on going to x2c-QZVPPall with added diffuse functions. Hf to Hg instead have cc-pwCVTZ-PP and cc-pwCVQZ-PP, with core potentials. The valence is correlated, with any shells just under it, and the rest is frozen. It isn't extrapolated to a complete basis.", "thermal_terms": "An ideal gas at 1 bar, of rigid rotors with PBE0-D3(BJ)'s unscaled harmonic vibrations. The entropy of modes under about 100 cm⁻¹ is damped by Grimme's formula. Only one conformer counts, so entropies and free energies of floppy molecules are rough. All the methods share these terms, and the spin–orbit shift.", "charges_and_bond_orders": "Intrinsic charges and spin populations come from the DFT code's own form of intrinsic atomic orbitals, and bond orders are Wiberg–Mayer indices in similar orbitals.", "spin_orbit_coupling": "Only degenerate radicals' first-order lowering is counted, from their PBE0 orbitals, or for a free atom from the DFT code's built-in PBE atom."}, "check_against_measurements": "On 30 measured exchange enthalpies (nearly all the mean, per ligand, of replacing all of a centre's halides, methyls or hydrides with HF or water), ωB97M-V is off by a mean of 5 kJ/mol (11%), and passes the marks that were set beforehand. Its changes between like molecules are 19% off, and 58 of the 58 clear ones have the right sign. The other methods' mean errors are PBE0-D3(BJ) 15% on 32, r²SCAN-D4 10% on 32, ωB97M(2) 9.7%, CCSD(T) 7.6%. Cases that the two ωB97M functionals were probably fitted to don't count for those.", "check_of_the_search": "Of 139 random reactions that were searched again, with 2.5 times the effort and other random starts, 0 of 263 species and 2 of 32 saddles came out over 4 kJ/mol lower. The largest fall in a barrier was 41 kJ/mol (13%). The reaction enthalpies moved by a mean of 0.1 kJ/mol (0.04%). That leaves out 1 whose repeat hadn't ended.", "products_less_reactants": {"enthalpy_at_298_K_kJ_per_mol": {"ωB97M-V": -110.3, "PBE0-D3(BJ)": -104.1, "r²SCAN-D4": -114.2, "ωB97M(2)": -111.1, "CCSD(T)": -113.5}, "agreement": "The 5 values agree on its sign. They span 10 kJ/mol, or 9% of ωB97M-V's.", "its_parts_kJ_per_mol": {"ωB97M-V electronic energy": -111.8, "spin–orbit shift": 0.0, "PBE0-D3(BJ) zero-point energy": 3.1, "heating to 298 K": -1.5}, "PBE0-D3(BJ)_entropy_at_298_K_J_per_mol_K": -14, "ωB97M-V_Gibbs_energy_at_1_bar_kJ_per_mol": {"298 K": -106, "500 K": -103, "700 K": -100}, "D3(BJ)_dispersion's_part_of_PBE0's_value_kJ_per_mol": 3.9}, "barrier": {"path": "One step, in the reactant's spin, in which one molecule of the co-reactant binds to the centre, and passes a hydrogen to the leaving ligand's donor atom. No other mechanism was searched, and one may be faster. Any complex of the two reactants isn't calculated here. Where a Lewis acid meets a base such as NH3 or H2O, the barrier from their complex can be higher by 100 kJ/mol or more.", "search": "It's the lowest found in 40 tries with the learned potential OrbMol-v2, refined in PBE0-D3(BJ). Only the potential's own saddle, which lies close by, was followed downhill to both sides.", "check_against_measurements": "This kind of step is unchecked, as the check had no such case. A check on 9 measured activation energies (of β-hydride elimination from alkyls of B, Al and Ga, and of the decay of SiH4, Si2H6 and GeH4) missed its marks, as only 5 gave a saddle in PBE0. With ωB97M-V added for such saddles, 9 of the same cases give one, and ωB97M-V is off by a mean of 10 kJ/mol (6.3%), and most on Si2H6, whose saddle lies under its products. Its changes between like molecules are 83% off, and too few are clear for a verdict.", "from_the_separate_reactants_to_the_saddle_without_tunnelling": {"enthalpy_at_298_K_kJ_per_mol": {"ωB97M-V": 164.3, "PBE0-D3(BJ)": 156.7, "r²SCAN-D4": 146.7, "ωB97M(2)": 171.0, "CCSD(T)": 172.3}, "agreement": "The 5 values agree on its sign. They span 26 kJ/mol, or 16% of ωB97M-V's.", "its_parts_kJ_per_mol": {"ωB97M-V electronic energy": 171.1, "spin–orbit shift": 0.0, "PBE0-D3(BJ) zero-point energy": 1.2, "heating to 298 K": -8.0}, "PBE0-D3(BJ)_entropy_at_298_K_J_per_mol_K": -181, "ωB97M-V_Gibbs_energy_at_1_bar_kJ_per_mol": {"298 K": 218, "500 K": 253, "700 K": 288}, "D3(BJ)_dispersion's_part_of_PBE0's_value_kJ_per_mol": -9.0}, "saddle_in_PBE0-D3(BJ)": {"imaginary_wavenumber_cm⁻¹": 1217, "breaking": [{"bond": "O–H", "length_Å": 1.245, "order": 0.35}, {"bond": "Si–C", "length_Å": 2.164, "order": 0.37}], "forming": [{"bond": "C–H", "length_Å": 1.349, "order": 0.41}, {"bond": "Si–O", "length_Å": 1.868, "order": 0.44}], "moving_hydrogen's_intrinsic_charge_e": 0.32, "centre's_intrinsic_charge_e": 1.74, "atoms_Å": "Si 0.000 0.000 0.000; C 0.774 1.514 -1.338; H 0.924 1.630 -2.421; H 1.726 1.710 -0.852; H 0.042 2.274 -1.065; C 1.604 -1.390 1.705; O 0.981 -1.249 0.447; H 2.106 -2.359 1.716; H 2.340 -0.602 1.874; H 0.877 -1.358 2.518; C -2.612 -0.685 -0.489; O -1.623 0.029 0.209; H -3.563 -0.509 0.015; H -2.692 -0.352 -1.526; H -2.411 -1.759 -0.492; C -0.320 2.143 1.675; O 0.399 1.021 1.251; H -1.385 1.922 1.786; H -0.213 2.983 0.977; H 0.079 2.462 2.640; O -0.109 -0.846 -1.662; H 0.440 0.269 -1.735; H 0.502 -1.588 -1.662"}}, "rates": {"method": "Transition-state theory for this one path, with no tunnelling or recrossing, for a free precursor molecule in 100 Pa of the co-reactant. It's capped where the step or its reverse would outrun the collisions of hard spheres 5 Å across. Where the two bind by over about 90 kJ/mol, most of the precursor can be held as their complex, and reacts more slowly than this. It's the forward rate alone, in the high-pressure limit, so a small molecule at a reactor's pressure can be far slower, and a surface far faster. The rates aren't checked against measurements, and an error of 10 kJ/mol changes one 8-fold at 300 °C. The methods share their entropies, whose error can be tenfold too, and isn't in the spread.", "200 °C": {"log10_of_the_rate_per_s": {"ωB97M-V": -17.5, "PBE0-D3(BJ)": -16.6, "r²SCAN-D4": -15.5, "ωB97M(2)": -18.2, "CCSD(T)": -18.4}, "spread_across_methods_in_powers_of_ten": 2.8, "in_ωB97M-V": {"set_by": "the saddle", "ΔH_kJ_per_mol": 164, "log10_of_the_prefactor_of_exp(−ΔH/RT)_per_s": 0.6}}, "300 °C": {"log10_of_the_rate_per_s": {"ωB97M-V": -14.2, "PBE0-D3(BJ)": -13.5, "r²SCAN-D4": -12.6, "ωB97M(2)": -14.8, "CCSD(T)": -14.9}, "spread_across_methods_in_powers_of_ten": 2.3, "in_ωB97M-V": {"set_by": "the saddle", "ΔH_kJ_per_mol": 165, "log10_of_the_prefactor_of_exp(−ΔH/RT)_per_s": 0.8}}, "400 °C": {"log10_of_the_rate_per_s": {"ωB97M-V": -11.8, "PBE0-D3(BJ)": -11.2, "r²SCAN-D4": -10.5, "ωB97M(2)": -12.3, "CCSD(T)": -12.5}, "spread_across_methods_in_powers_of_ten": 2.0, "in_ωB97M-V": {"set_by": "the saddle", "ΔH_kJ_per_mol": 165, "log10_of_the_prefactor_of_exp(−ΔH/RT)_per_s": 1.0}}}, "species": [{"species": "SiMe(OMe)3", "name": "trimethoxy(methyl)silane", "formula": "C4H12O3Si", "spin": "singlet", "starts_relaxed": {"by the learned potential": 32, "by DFT, until clearly higher": 3}, "in_PBE0-D3(BJ)": {"bonds_to_the_centre": [{"ligand": "Me", "count": 1, "distances_Å": {"Si–C": 1.848}, "bond_order": 0.83, "relaxed_force_constant_N_per_m": 310, "ligand's_intrinsic_charge_e": -0.32}, {"ligand": "OMe", "count": 2, "distances_Å": {"Si–O": 1.631}, "bond_order": 0.77, "relaxed_force_constant_N_per_m": 478, "ligand's_intrinsic_charge_e": -0.46}, {"ligand": "OMe", "count": 1, "distances_Å": {"Si–O": 1.642}, "bond_order": 0.75, "relaxed_force_constant_N_per_m": 454, "ligand's_intrinsic_charge_e": -0.47}], "angles_degrees": {"C–Si–O": [107, 112, 114], "O–Si–O": [105, 108, 112]}, "centre's_charge_e": {"intrinsic": 1.7, "Bader": 3.17}, "dipole_moment_D": 1.15, "highest_filled_level_eV": -8.06, "orbital_gap_eV": 7.87, "zero_point_energy_kJ_per_mol": 434.5, "entropy_at_298_K_J_per_mol_K": 463, "strongest_harmonic_infrared_bands_[cm⁻¹,km/mol]": [[860, 162], [880, 150], [1147, 557], [1217, 284], [3018, 134]], "atoms_Å": "Si 0.000 0.000 0.000; C 1.064 1.033 -1.103; H 1.207 0.538 -2.064; H 2.045 1.200 -0.653; H 0.609 2.007 -1.292; C 1.672 -1.713 1.240; O 0.629 -1.469 0.326; H 1.789 -2.792 1.345; H 2.620 -1.298 0.883; H 1.450 -1.285 2.221; C -2.453 -1.039 -0.287; O -1.413 -0.225 -0.782; H -2.766 -0.725 0.714; H -3.304 -0.951 -0.962; H -2.144 -2.086 -0.242; C -0.746 2.000 1.637; O -0.221 0.706 1.466; H -1.716 2.111 1.141; H -0.067 2.764 1.244; H -0.882 2.178 2.704"}}, {"species": "H2O", "name": "water", "formula": "H2O", "smiles": "O", "spin": "singlet"}, {"species": "Si(OH)(OMe)3", "name": "hydroxytrimethoxysilane", "formula": "C3H10O4Si", "spin": "singlet", "starts_relaxed": {"by the learned potential": 32, "by DFT, until clearly higher": 2}, "in_PBE0-D3(BJ)": {"bonds_to_the_centre": [{"ligand": "OH", "count": 1, "distances_Å": {"Si–O": 1.632}, "bond_order": 0.78, "relaxed_force_constant_N_per_m": 491, "ligand's_intrinsic_charge_e": -0.46}, {"ligand": "OMe", "count": 3, "distances_Å": {"Si–O": 1.623}, "bond_order": 0.77, "relaxed_force_constant_N_per_m": 499, "ligand's_intrinsic_charge_e": -0.46}], "angles_degrees": {"O–Si–O": [107, 115]}, "centre's_charge_e": {"intrinsic": 1.83, "Bader": 3.27}, "dipole_moment_D": 0.33, "highest_filled_level_eV": -8.17, "orbital_gap_eV": 7.97, "zero_point_energy_kJ_per_mol": 376.7, "entropy_at_298_K_J_per_mol_K": 452, "strongest_harmonic_infrared_bands_[cm⁻¹,km/mol]": [[800, 160], [899, 223], [1152, 604], [1220, 322], [3030, 179]], "atoms_Å": "Si 0.000 0.000 0.000; O 1.229 -0.260 -1.042; H 1.077 -0.899 -1.736; C -0.904 2.434 -0.679; O -1.122 1.049 -0.523; H -0.558 2.886 0.254; H -1.849 2.895 -0.967; H -0.165 2.632 -1.461; C -1.950 -1.578 0.938; O -0.744 -1.428 0.221; H -2.234 -2.629 0.907; H -2.749 -0.980 0.493; H -1.830 -1.279 1.984; C 1.769 0.111 2.014; O 0.645 0.642 1.346; H 2.025 0.784 2.833; H 2.626 0.029 1.341; H 1.552 -0.877 2.429"}}, {"species": "CH4", "name": "methane", "formula": "CH4", "smiles": "C", "spin": "singlet"}], "run_times": ["search over shapes, conformers and spins, with the learned potential OrbMol-v2, 4 runs (3 to 20 atoms): 13 to 43 s each on 4 vCPUs (AMD EPYC, Intel Xeon).", "PBE0-D3(BJ) relaxations and vibrations, in the DFT code, 2 runs (18 to 20 atoms): 52 to 64 s each on 8 vCPUs (AMD EPYC).", "single points in four functionals, with PBE0's charges and bond orders, in the DFT code, 3 runs (18 to 23 atoms): 54 to 82 s each on 8 vCPUs (AMD EPYC).", "PBE0-D3(BJ) relaxations and vibrations, in the DFT code, 2 runs (3 to 5 atoms): 7 s each on 4 vCPUs (AMD EPYC).", "single points in four functionals, with PBE0's charges and bond orders, in the DFT code, 2 runs (3 to 5 atoms): 13 to 14 s each on 4 vCPUs (AMD EPYC).", "CCSD(T) in a triple-zeta basis, and MP2 in a quadruple-zeta one, in the DFT code, 2 runs (18 to 20 atoms): 167 to 241 s each on 16 vCPUs (AMD EPYC).", "CCSD(T) in a triple-zeta basis, and MP2 in a quadruple-zeta one, in the DFT code, 2 runs (3 to 5 atoms): 3 to 5 s each on 4 vCPUs (AMD EPYC).", "search for the saddle point, with the learned potential OrbMol-v2 (23 atoms): 713 s on 4 vCPUs (AMD EPYC).", "PBE0-D3(BJ) saddle search and vibrations, in the DFT code (23 atoms): 68 s on 8 vCPUs (AMD EPYC).", "CCSD(T) in a triple-zeta basis, and MP2 in a quadruple-zeta one, in the DFT code (23 atoms): 265 s on 32 vCPUs (AMD EPYC)."]}